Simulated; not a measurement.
{"material": "Pm-3m HoMg(111) on Cmcm CaAg(010)", "family": "joints between two conductors", "design": {"substrate": "CaAg", "film": "HoMg", "fit": 1}, "method": "One abrupt interface between two stoichiometric slabs in vacuum, at 0 K, with the film strained to the substrate. Indices are on the axes of each space group's standard setting. Each crystal was relaxed beforehand in r²SCAN+rVV10 in VASP. The learned potential PET-MAD ranked its faces and endings, and with D3 chose the arrangement, and but for magnetic metals and some other magnets set the film's thinning and inner displacements and each slab's far face, which DFT holds as they are. r²SCAN+rVV10 in our DFT code (PAW, 480 eV, dipole correction) relaxed up to 6 Å on each side of the interface, and the same atoms of each slab alone, for up to three pairs of endings. The values are those of the pair with the highest work of separation less the cost of its two cuts, which is the potential's less what the bare slabs gain in DFT.", "check_against_measurements": {"summary": "The works were compared with published values for 30 pairs. The 6 pairs of solid elements, whose values rest on estimated surface energies, were 0.27 J/m² off (root mean square), but the 24 of a metal on a carbide, nitride or boride, mostly measured as liquid drops and then raised by 28% (the median by which the solid metals' calculated surface energies exceed their liquids' measured surface tensions), were 1.3 J/m² too high on average, and their differences hardly beat predicting none (1.15 against 1.26 J/m²). The work functions of 41 faces, nearly all of elements, were 0.31 eV off, and 0.11 eV too low on average. Works between other compounds, and the distance, are unchecked. About a fifth of the library was added after this comparison: most of its magnets, ordered alloys and semimetals, every crystal of over 24 atoms, and those with Pr, Nd or a noble gas.", "properties": {"work of separation": {"bar": "missed, with an error in a change of 1.18 J/m², against a bar of 0.45 and 1.44 for predicting no change", "least_change_taken_as_resolved": "1.45 J/m²"}, "contact potential": {"bar": "missed, with an error in a change of 0.41 eV, against a bar of 0.30 and 0.82 for predicting no change", "least_change_taken_as_resolved": "0.45 eV"}}}, "known_limit": "Where our DFT code holds a lanthanide's 4f shell in the core, it uses pslibrary's PAW files with an added f projector. That projector was set by agreement with VASP, so a repeat in VASP isn't wholly independent.", "warnings": ["The 4f electrons of Ho are held in the core, as for a trivalent atom, by pslibrary's PAW files with an added f projector that was set by agreement with VASP.", "Nothing tests how far the two crystals would react in time, or whether this interface could be grown. Other faces, endings or oxygen contents can give very different values."], "caution": "Some of these results are doubtful; see the notes after them.", "substrate": {"formula": "CaAg", "space_group": "Cmcm", "lattice_lengths_A": [3.979, 11.276, 4.695], "face": "(010)", "cells_in_the_ending": 1, "outer_planes_before_relaxing": "Ca, Ag at 0.8 Å, Ag at 2.4 Å", "on_the_relaxed_bare_face": "each element's outermost atom lies at a depth of 0.0 Å for Ca and 0.8 Å for Ag", "bare_work_function_eV": 2.79}, "film": {"formula": "HoMg", "space_group": "Pm-3m", "lattice_lengths_A": [3.764, 3.764, 3.764], "face": "(111)", "cells_in_the_ending": 1, "outer_planes_before_relaxing": "Ho, Mg at 1.1 Å, Ho at 2.2 Å", "on_the_relaxed_bare_face": "each element's outermost atom lies at a depth of 0.0 Å for Ho and 1.0 Å for Mg", "note": "The lattice lengths are the unstrained crystal's, and the bare levels the strained film's.", "bare_work_function_eV": 2.84}, "fit": "3 cells of HoMg(111) on 4 of CaAg(010), with [11-2] along [20-1], in 74.7 Å² and 84 atoms; the film is strained by +1.9% and −0.3% in the plane and −0.1% along its normal", "values": {"work_of_separation_J_per_m2": 1.61, "shortest_distance_across_A": 2.78, "contact_potential_eV": 0.04}, "standard_errors": {}, "definitions": {"work_of_separation_J_per_m2": "The energy to part the interface into two relaxed slabs, with the film still strained.", "shortest_distance_across_A": "The shortest distance between an atom of the substrate and one of the film.", "contact_potential_eV": "The film's work function less the substrate's, on the bare faces that join."}, "search": ["the learned potential PET-MAD, with D3's dispersion, relaxed 32 placings of 2 pairs of endings, and has a work of separation of 1.58 J/m² for this one", "CaAg ends, before relaxing and in one cell of its face, in Ca, Ag at 0.8 Å, Ag at 2.4 Å", "HoMg ends, before relaxing and in one cell of its face, in Ho, Mg at 1.1 Å, Ho at 2.2 Å", "the potential has no spin, and was given Y in place of Ho"], "other_endings": ["in the same DFT with HoMg ending in Mg, Ho at 1.1 Å, Mg at 2.2 Å, which ranks 0.15 J/m² behind: contact potential +0.72 eV and work of separation 1.46 J/m², with a bare work function of 3.51 eV for HoMg and Mg–Ag nearest across (its joined cell's furthest atom, of Ag, moved 0.46 Å)"], "bonding": "shortest distance across 2.78 Å (Mg–Ag, the film's atom first); contacts within 1.17 times their covalent radii and 0.7 Å of both atoms' shortest: Mg–Ag 1.3 per nm² at 2.78 Å, Ho–Ag 8.0 per nm² at 3.03–3.25 Å, Ho–Ca 13.4 per nm² at 3.43–4.12 Å, Mg–Ca 2.7 per nm² at 3.43 Å", "structure": {"cell_A": [[7.959, 4.695, 0.0], [-7.959, 4.695, 0.0], [0.0, 0.0, 43.2]], "symbols": "Ca Ag Ag Ca Ca Ag Ag Ca Ca Ag Ag Ca Ca Ag Ag Ca Ca Ag Ag Ca Ca Ag Ag Ca Ca Ag Ag Ca Ca Ag Ag Ca Ca Ag Ag Ca Ca Ag Ag Ca Ca Ag Ag Ca Ca Ag Ag Ca Mg Ho Mg Ho Mg Ho Mg Ho Mg Ho Mg Ho Mg Ho Mg Ho Mg Ho Mg Ho Mg Ho Mg Ho Mg Ho Mg Ho Mg Ho Mg Ho Mg Ho Mg Ho", "substrate_atoms": 48, "positions_from_the_learned_potential_A": [[0.0, 5.87, 7.5], [5.97, 3.52, 8.28], [-1.99, 5.87, 9.9], [-0.0, 8.22, 10.66], [-1.99, 5.87, 13.07], [-0.0, 8.22, 13.84], [-3.98, 5.87, 15.49], [5.97, 3.52, 16.27], [-0.06, 5.88, 18.64], [-1.97, 8.22, 19.42], [-2.21, 5.86, 21.09], [3.97, 3.71, 21.78], [-3.98, 5.87, 7.5], [1.99, 3.52, 8.28], [1.99, 1.17, 9.9], [3.98, 3.52, 10.66], [1.99, 1.17, 13.07], [3.98, 3.52, 13.84], [0.0, 1.17, 15.49], [1.99, 3.52, 16.27], [-4.05, 5.87, 18.72], [1.99, 3.58, 19.35], [1.99, 1.31, 22.66], [-0.01, 3.72, 21.78], [3.98, 5.87, 7.5], [-5.97, 3.52, 8.28], [1.99, 5.87, 9.9], [-3.98, 3.52, 10.66], [1.99, 5.87, 13.07], [-3.98, 3.52, 13.84], [0.0, 5.87, 15.49], [1.99, 8.22, 16.27], [4.04, 5.88, 18.64], [2.0, 8.18, 19.41], [1.99, 5.89, 21.01], [-0.05, 7.99, 21.93], [0.0, 1.18, 7.5], [-1.99, 3.52, 8.28], [-1.99, 1.17, 9.9], [-0.0, 3.52, 10.66], [5.97, 5.87, 13.07], [-0.0, 3.52, 13.84], [3.98, 5.87, 15.49], [-1.99, 3.52, 16.27], [0.09, 1.17, 18.73], [-2.01, 3.52, 19.42], [-1.78, 1.16, 21.09], [-3.92, 3.29, 21.94], [-3.32, 2.58, 35.7], [-5.97, 4.18, 34.66], [-3.32, 5.76, 33.89], [-3.32, 2.64, 32.65], [-5.97, 4.22, 31.48], [-3.32, 5.8, 30.45], [-3.32, 2.67, 29.37], [-5.98, 4.26, 28.18], [-3.3, 5.88, 27.18], [-3.39, 2.76, 26.06], [-5.98, 4.27, 24.82], [-3.11, 5.92, 24.0], [-0.66, 7.28, 35.7], [4.64, 4.18, 34.66], [-0.66, 1.07, 33.89], [-0.67, 7.34, 32.65], [4.64, 4.22, 31.48], [-0.67, 1.11, 30.45], [-0.67, 7.37, 29.37], [4.64, 4.26, 28.27], [-0.69, 1.19, 27.17], [-0.6, 7.46, 26.06], [4.63, 4.27, 25.12], [-0.9, 1.23, 24.0], [1.99, 2.58, 35.7], [-0.66, 4.18, 34.66], [1.99, 5.76, 33.89], [1.99, 2.64, 32.65], [-0.67, 4.22, 31.48], [1.98, 5.8, 30.45], [1.98, 2.67, 29.37], [-0.68, 4.26, 28.27], [1.98, 5.75, 27.21], [1.98, 2.63, 25.86], [-0.67, 4.28, 25.12], [1.98, 5.8, 24.05]], "relaxed_positions_A": [[0.0, 5.87, 7.5], [5.97, 3.52, 8.28], [-1.99, 5.87, 9.9], [-0.0, 8.22, 10.66], [-1.99, 5.87, 13.07], [0.0, 8.22, 13.84], [-3.98, 5.87, 15.49], [5.97, 3.52, 16.27], [-0.06, 5.88, 18.65], [-1.96, 8.21, 19.45], [-2.19, 5.85, 21.11], [3.99, 3.71, 21.76], [-3.98, 5.87, 7.5], [1.99, 3.52, 8.28], [1.99, 1.17, 9.9], [3.98, 3.52, 10.66], [1.99, 1.17, 13.07], [3.98, 3.52, 13.84], [0.0, 1.17, 15.49], [1.99, 3.52, 16.27], [-4.05, 5.86, 18.74], [1.99, 3.56, 19.38], [1.98, 1.46, 22.77], [-0.01, 3.7, 21.76], [3.98, 5.87, 7.5], [-5.97, 3.52, 8.28], [1.99, 5.87, 9.9], [-3.98, 3.52, 10.66], [1.99, 5.87, 13.07], [-3.98, 3.52, 13.84], [0.0, 5.87, 15.49], [1.99, 8.22, 16.27], [4.04, 5.87, 18.65], [1.99, 8.18, 19.43], [1.99, 5.89, 21.01], [-0.07, 7.98, 21.96], [0.0, 1.18, 7.5], [-1.99, 3.52, 8.28], [-1.99, 1.17, 9.9], [-0.0, 3.52, 10.66], [5.97, 5.87, 13.07], [0.0, 3.52, 13.84], [3.98, 5.87, 15.49], [-1.99, 3.52, 16.27], [0.07, 1.17, 18.74], [-2.03, 3.51, 19.45], [-1.8, 1.16, 21.11], [-3.92, 3.28, 21.97], [-3.32, 2.58, 35.59], [-5.97, 4.17, 34.56], [-3.31, 5.76, 33.78], [-3.32, 2.64, 32.55], [-5.97, 4.22, 31.38], [-3.32, 5.8, 30.35], [-3.32, 2.67, 29.26], [-5.98, 4.26, 28.12], [-3.3, 5.88, 27.16], [-3.39, 2.76, 26.01], [-5.98, 4.25, 24.8], [-3.13, 5.92, 24.0], [-0.66, 7.28, 35.59], [4.64, 4.17, 34.56], [-0.66, 1.06, 33.78], [-0.67, 7.33, 32.55], [4.64, 4.22, 31.38], [-0.67, 1.1, 30.35], [-0.67, 7.36, 29.26], [4.65, 4.27, 28.21], [-0.69, 1.19, 27.16], [-0.6, 7.45, 26.01], [4.65, 4.28, 25.08], [-0.86, 1.23, 24.0], [1.99, 2.58, 35.59], [-0.66, 4.17, 34.56], [1.99, 5.76, 33.78], [1.99, 2.64, 32.55], [-0.66, 4.22, 31.38], [1.98, 5.8, 30.35], [1.98, 2.67, 29.26], [-0.68, 4.27, 28.21], [1.98, 5.76, 27.17], [1.98, 2.63, 25.8], [-0.68, 4.28, 25.08], [1.98, 5.74, 24.03]], "largest_force_eV_per_A": 0.045}, "notes_on_the_results": {"warnings": ["The joined cell has rearranged, moving an atom of Ag in CaAg by 1.7 Å, and another search could end elsewhere.", "The crystals have begun to react or mix, and the values include that. These atoms have lost at least half of their shortest bonds to their own crystal, and are bonded to the other: 1 Ag of CaAg (from Ca to Mg)."]}, "run_times": ["structure search with the learned potential PET-MAD and D3 (84 atoms): 119 s on 16 vCPUs (AMD EPYC).", "r²SCAN+rVV10 relaxation of a slab in our DFT code, 3 runs (36 to 84 atoms): 33 to 199 s each on 16 vCPUs (AMD EPYC).", "r²SCAN+rVV10 single point of a slab in our DFT code, 3 runs (36 to 84 atoms): 43 to 260 s each on 16 vCPUs (AMD EPYC, Intel Xeon).", "r²SCAN+rVV10 relaxation of a slab in our DFT code, 2 runs (48 to 84 atoms): 84 to 624 s each on 16 vCPUs (AMD EPYC).", "r²SCAN+rVV10 single point of a slab in our DFT code, 2 runs (48 to 84 atoms): 108 to 990 s each on 16 vCPUs (AMD EPYC, Intel Xeon)."]}